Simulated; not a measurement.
{"formula": "Ag4ZrSe4", "space_group": "I-42m", "property": "electronic permittivity and Born charges", "method": {"name": "HSE06 perturbation theory, with the ions held, on the structure from r²SCAN+rVV10", "program": "dft", "known_error": "In our tests of HSE06 on 19 crystals without moments, the electronic permittivity was typically 2% from the measured one, and at worst 35% too low."}, "notes": ["The indices and the reflectance, at normal incidence, hold well below the gap and above the vibrations, and the polarisability is by Clausius and Mossotti's relation. A single permittivity is a mean over directions, and the single index and the reflectance follow from the mean electronic permittivity. The principal indices are listed lowest first, and the birefringence is their spread.", "Tensors have x along a and y in the plane of a and b, and a Born tensor is that of the atom at its site's listed position, with a row for each direction of the field. An element's sites are numbered in the structure's order.", "The structure's stability wasn't tested in HSE06.", "The remaining notes are on the crystal's structure and ground state.", "r²SCAN+rVV10 puts Cu's and Ag's filled d levels too high, so such a compound's gap is typically 0.6 to 1.1 eV too narrow, and can close."], "caution": "Some of these results are doubtful; see the notes after them.", "structure": {"cell": {"a": 6.235, "c": 11.824}, "sites": [["Ag", "4c", 0, 0.5, 0], ["Ag", "4e", 0, 0, 0.2642], ["Zr", "2a", 0, 0, 0], ["Se", "8i", 0.2375, 0.2375, 0.1251]], "relaxed_in": "r²SCAN+rVV10", "starting_structure": "a calculated one from the Alexandria database"}, "values": {"electronic_permittivity": 6.37, "refractive_index": 2.52, "principal_refractive_indices": [2.495, 2.539, 2.539], "birefringence": 0.044, "reflectance_below_the_gap": 0.187, "electronic_polarisability_Å3_per_formula_unit": 35.2, "electronic_permittivity_tensor": [[6.45, 0, 0], [0, 6.45, 0], [0, 0, 6.22]], "born_charges_e": [{"site": "Ag1", "mean": 0.7, "tensor": [[0.75, 0, 0], [0, 0.64, 0], [0, 0, 0.71]]}, {"site": "Ag2", "mean": 1.13, "tensor": [[1.15, -0.24, 0], [-0.24, 1.15, 0], [0, 0, 1.09]]}, {"site": "Zr", "mean": 2.43, "tensor": [[2.47, 0, 0], [0, 2.47, 0], [0, 0, 2.36]]}, {"site": "Se", "mean": -1.52, "tensor": [[-1.54, -0.58, -0.62], [-0.58, -1.54, -0.62], [-0.56, -0.56, -1.49]]}]}, "ground_state": {"method": "r²SCAN+rVV10", "program": "dft", "energy_above_hull_meV_per_atom": 80, "magnetic_order": "none"}, "notes_on_the_results": {"notes": ["Those differ slightly, which adds to the error of any difference between the runs, and can by itself fail a check.", "The field's first k-mesh was too coarse, so HSE06's response is from a finer one.", "Where the gap without exact exchange is narrow or closed, as it is here, HSE06's electronic permittivity can be far off."]}, "run_times": {"this_property": ["HSE06 single point (9 atoms, 16 k-points): 22 s on 16 vCPUs (Intel Xeon).", "HSE06 DFPT permittivity and Born charges with their ground state (9 atoms, 16 k-points): 7.8 min on 16 vCPUs (Intel Xeon).", "r²SCAN DFPT permittivity and Born charges with their ground state (9 atoms, 16 k-points): 1.7 min on 4 vCPUs (Intel Xeon).", "r²SCAN DFPT permittivity and Born charges with their ground state (9 atoms, 75 k-points, further k-points of its own for the field's response): 68 s on 4 vCPUs (Intel Xeon Platinum 8488C).", "HSE06 DFPT permittivity and Born charges with their ground state (9 atoms, 75 k-points, further k-points of its own for the field's response): 2.2 min on 32 vCPUs (Intel Xeon).", "Together these used 3.6 vCPU-hours."]}}